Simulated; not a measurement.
{"series": "Oxygen vacancies in amorphous Ga–Zn oxides", "what_changes": "Zn's share of the cations, and the rate of cooling where the members' names differ in it", "about": "These values are gathered from the members' own records, and the series may have further members that aren't given here. A pair of members is compared in the methods that have both. The methods disagree on it if two put it in opposite orders, each by more than any stated margin, and it's otherwise too close to tell if one is within that margin. Signs are counted likewise. A percentage is null where the mean size is within the margin. Agreement between methods doesn't show that they're right.", "quantities": [{"quantity": "the share of sites that aren't at charge +2 with the Fermi level at the conduction edge, before any hop, in %", "methods_and_checks": ["Plane-wave PAW DFT, in periodic amorphous cells of about 72 metal atoms that a learned potential quenched and r²SCAN relaxed. r²SCAN found the structures, and the hybrids are single points there. DD-PBE0 has 1/ε∞ of exact exchange, and HISS is a double range-separated hybrid. \"HSE06, relaxed\" is no single point, but has each structure converged again in HSE06. At each charge DFT relaxed starting structures about the site, and for a full shell that stayed there a learned potential proposed more. The lowest form at the site was taken, which needn't be the lowest in the cell. Where hops were searched, it then settled, step by step, into any lower minimum that it reaches with its electrons kept, either over less than 0.2 eV or, if that minimum is no hop away, by a way no higher than its lowest hop. Values are for the settled form unless they say otherwise. A vacancy lies at that O site of the perfect film which is left over when all O are matched to those by the least movement, so it can move while trapped electrons stay on some of the same metals. An ionised one often settles at another site, and its main level then includes that move. Annealing, which wasn't done, would let an ionised one find lower sites and the glass close up further about it, and so raise its levels. A formation energy has the Fermi level at the conduction edge, counts O from ½O₂ and H from ½H₂ at rest, and has Kumagai and Oba's correction for a charge's images. A level (q/q′) is the Fermi level at which those charges tie. Levels are counted from the same method's conduction edge in the perfect cell, with its atoms at rest, so a negative one is in the gap and a positive one in the band. A site that traps nothing in r²SCAN counts as a donor in the hybrids too, in which no search was made. From each method's conduction edge, 29 levels lay on average 0.57 eV higher in r²SCAN than in the RPA with G₀W₀'s edge, and 0.40 higher in HSE06 (19 and 14% of G₀W₀'s gap). DD-PBE0's and HISS's differed from the RPA's by 2 and 5% of it (root mean squares), though their gaps are 17% wider. In a larger sample r²SCAN's offset from the RPA was about 60% greater in Ga₂O₃ than in In-rich films, and HSE06's 35% (from seven and eight levels), so both probably understate a fall in levels with Ga. Shallow forms may ionise in a larger cell, and are commonest in films with little Ga. We found no measured thermodynamic level or formation energy of this defect in an amorphous film, so those and their trends with composition are unchecked. In crystalline ZnO, each method makes the vacancy deep, with no stable +1 charge, as is observed. Its filled level's depth there was 32% (1.0 eV) less than its absorption peak's energy in HSE06, which misses our bar of 0.8 eV, and 9 to 11% less in DD-PBE0 and HISS. With no bar set, 53 neutral vacancies' filled levels in amorphous InGaZnO₄ were compared with the mean optical depths of states in two sorts of transistor, which were put down to vacancies only by comparison with DFT. On average HSE06's were 17 and 31% too shallow, DD-PBE0's 36 and 13% too deep, and HISS's within 15%. HSE06's gap of amorphous InGaZnO₄ is 21% under measured ones, and DD-PBE0's and HISS's are 8 to 9% over."], "members": [{"member": "In:Ga:Zn = 0:1:0, cooled at 10 K/ps", "note": "Of 32 sites.", "r²SCAN": 69.0, "HSE06": 91.0, "DD-PBE0": 100.0, "HISS": 100.0}, {"member": "In:Ga:Zn = 0:5:1, cooled at 10 K/ps", "note": "Of 32 sites.", "r²SCAN": 66.0, "HSE06": 84.0, "DD-PBE0": 100.0, "HISS": 100.0}, {"member": "In:Ga:Zn = 0:2:1, cooled at 10 K/ps", "note": "Of 32 sites.", "r²SCAN": 72.0, "HSE06": 88.0, "DD-PBE0": 100.0, "HISS": 100.0}, {"member": "In:Ga:Zn = 0:1:1, cooled at 10 K/ps", "note": "Of 32 sites.", "r²SCAN": 53.0, "HSE06": 75.0, "DD-PBE0": 94.0, "HISS": 88.0}, {"member": "In:Ga:Zn = 0:1:2, cooled at 30 K/ps", "note": "Of 28 sites.", "r²SCAN": 39.0, "HSE06": 79.0, "DD-PBE0": 100.0, "HISS": 96.0}, {"member": "In:Ga:Zn = 0:1:5, cooled at 30 K/ps", "note": "Of 28 sites.", "r²SCAN": 50.0, "HSE06": 86.0, "DD-PBE0": 96.0, "HISS": 96.0}], "agreement": {"margin": 13.0, "all methods": {"on_each_member's_sign": {"agree": 6, "disagree": 0}, "on_each_pair's_order": {"agree": 0, "disagree": 0, "too_close_to_tell": 15}}, "HSE06 against r²SCAN": {"on_each_member's_sign": {"agree": 6, "disagree": 0}, "on_each_pair's_order": {"agree": 1, "disagree": 0, "too_close_to_tell": 14}, "mean_difference": 25.7, "mean_absolute_difference_as_percent_of_the_mean_size": 44.1, "mean_absolute_difference_in_changes_between_members_as_percent_of_their_mean_size": 74.0}, "DD-PBE0 against r²SCAN": {"on_each_member's_sign": {"agree": 6, "disagree": 0}, "on_each_pair's_order": {"agree": 0, "disagree": 0, "too_close_to_tell": 15}, "mean_difference": 40.2, "mean_absolute_difference_as_percent_of_the_mean_size": 69.1, "mean_absolute_difference_in_changes_between_members_as_percent_of_their_mean_size": 92.3}, "HISS against r²SCAN": {"on_each_member's_sign": {"agree": 6, "disagree": 0}, "on_each_pair's_order": {"agree": 0, "disagree": 0, "too_close_to_tell": 15}, "mean_difference": 38.5, "mean_absolute_difference_as_percent_of_the_mean_size": 66.2, "mean_absolute_difference_in_changes_between_members_as_percent_of_their_mean_size": 81.3}}}, {"quantity": "the mean over sites of the level (+2/0) from the conduction edge, in eV", "methods_and_checks": ["Plane-wave PAW DFT, in periodic amorphous cells of about 72 metal atoms that a learned potential quenched and r²SCAN relaxed. r²SCAN found the structures, and the hybrids are single points there. DD-PBE0 has 1/ε∞ of exact exchange, and HISS is a double range-separated hybrid. \"HSE06, relaxed\" is no single point, but has each structure converged again in HSE06. At each charge DFT relaxed starting structures about the site, and for a full shell that stayed there a learned potential proposed more. The lowest form at the site was taken, which needn't be the lowest in the cell. Where hops were searched, it then settled, step by step, into any lower minimum that it reaches with its electrons kept, either over less than 0.2 eV or, if that minimum is no hop away, by a way no higher than its lowest hop. Values are for the settled form unless they say otherwise. A vacancy lies at that O site of the perfect film which is left over when all O are matched to those by the least movement, so it can move while trapped electrons stay on some of the same metals. An ionised one often settles at another site, and its main level then includes that move. Annealing, which wasn't done, would let an ionised one find lower sites and the glass close up further about it, and so raise its levels. A formation energy has the Fermi level at the conduction edge, counts O from ½O₂ and H from ½H₂ at rest, and has Kumagai and Oba's correction for a charge's images. A level (q/q′) is the Fermi level at which those charges tie. Levels are counted from the same method's conduction edge in the perfect cell, with its atoms at rest, so a negative one is in the gap and a positive one in the band. A site that has no such form, as one that traps nothing, has no value. Two sites of a cell that give the same values, as where they lead to one form, count once. The methods share their sites, so they can agree on a difference that is only the sites' scatter, and the margin is only about one standard error of a difference. From each method's conduction edge, 29 levels lay on average 0.57 eV higher in r²SCAN than in the RPA with G₀W₀'s edge, and 0.40 higher in HSE06 (19 and 14% of G₀W₀'s gap). DD-PBE0's and HISS's differed from the RPA's by 2 and 5% of it (root mean squares), though their gaps are 17% wider. In a larger sample r²SCAN's offset from the RPA was about 60% greater in Ga₂O₃ than in In-rich films, and HSE06's 35% (from seven and eight levels), so both probably understate a fall in levels with Ga. Shallow forms may ionise in a larger cell, and are commonest in films with little Ga. We found no measured thermodynamic level or formation energy of this defect in an amorphous film, so those and their trends with composition are unchecked. In crystalline ZnO, each method makes the vacancy deep, with no stable +1 charge, as is observed. Its filled level's depth there was 32% (1.0 eV) less than its absorption peak's energy in HSE06, which misses our bar of 0.8 eV, and 9 to 11% less in DD-PBE0 and HISS. With no bar set, 53 neutral vacancies' filled levels in amorphous InGaZnO₄ were compared with the mean optical depths of states in two sorts of transistor, which were put down to vacancies only by comparison with DFT. On average HSE06's were 17 and 31% too shallow, DD-PBE0's 36 and 13% too deep, and HISS's within 15%. HSE06's gap of amorphous InGaZnO₄ is 21% under measured ones, and DD-PBE0's and HISS's are 8 to 9% over."], "members": [{"member": "In:Ga:Zn = 0:1:0, cooled at 10 K/ps", "note": "Over 31 of 32 sites, with a standard error of about 0.07.", "r²SCAN": -0.23, "HSE06": -0.49, "DD-PBE0": -1.01, "HISS": -0.85, "HSE06, relaxed": -0.51}, {"member": "In:Ga:Zn = 0:5:1, cooled at 10 K/ps", "note": "Over 32 of 32 sites, with a standard error of about 0.06.", "r²SCAN": -0.18, "HSE06": -0.45, "DD-PBE0": -0.98, "HISS": -0.81, "HSE06, relaxed": -0.47}, {"member": "In:Ga:Zn = 0:2:1, cooled at 10 K/ps", "note": "Over 32 of 32 sites, with a standard error of about 0.06.", "r²SCAN": -0.19, "HSE06": -0.46, "DD-PBE0": -0.99, "HISS": -0.79, "HSE06, relaxed": -0.48}, {"member": "In:Ga:Zn = 0:1:1, cooled at 10 K/ps", "note": "Over 32 of 32 sites, with a standard error of about 0.09.", "r²SCAN": -0.06, "HSE06": -0.32, "DD-PBE0": -0.83, "HISS": -0.63, "HSE06, relaxed": -0.34}, {"member": "In:Ga:Zn = 0:1:2, cooled at 30 K/ps", "note": "Over 28 of 28 sites, with a standard error of about 0.06.", "r²SCAN": 0.04, "HSE06": -0.23, "DD-PBE0": -0.71, "HISS": -0.54, "HSE06, relaxed": -0.24}, {"member": "In:Ga:Zn = 0:1:5, cooled at 30 K/ps", "note": "Over 28 of 28 sites, with a standard error of about 0.07.", "r²SCAN": -0.04, "HSE06": -0.3, "DD-PBE0": -0.74, "HISS": -0.6, "HSE06, relaxed": -0.32}], "agreement": {"margin": 0.12, "all methods": {"on_each_member's_sign": {"agree": 3, "disagree": 0, "too_close_to_tell": 3}, "on_each_pair's_order": {"agree": 8, "disagree": 0, "too_close_to_tell": 7}}, "HSE06 against r²SCAN": {"on_each_member's_sign": {"agree": 3, "disagree": 0, "too_close_to_tell": 3}, "on_each_pair's_order": {"agree": 8, "disagree": 0, "too_close_to_tell": 7}, "mean_difference": -0.265, "mean_absolute_difference_as_percent_of_the_mean_size": 214.9, "mean_absolute_difference_in_changes_between_members_as_percent_of_their_mean_size": 4.7}, "DD-PBE0 against r²SCAN": {"on_each_member's_sign": {"agree": 3, "disagree": 0, "too_close_to_tell": 3}, "on_each_pair's_order": {"agree": 8, "disagree": 0, "too_close_to_tell": 7}, "mean_difference": -0.767, "mean_absolute_difference_as_percent_of_the_mean_size": 621.6, "mean_absolute_difference_in_changes_between_members_as_percent_of_their_mean_size": 34.4}, "HISS against r²SCAN": {"on_each_member's_sign": {"agree": 3, "disagree": 0, "too_close_to_tell": 3}, "on_each_pair's_order": {"agree": 8, "disagree": 0, "too_close_to_tell": 7}, "mean_difference": -0.593, "mean_absolute_difference_as_percent_of_the_mean_size": 481.1, "mean_absolute_difference_in_changes_between_members_as_percent_of_their_mean_size": 27.1}, "HSE06, relaxed against r²SCAN": {"on_each_member's_sign": {"agree": 3, "disagree": 0, "too_close_to_tell": 3}, "on_each_pair's_order": {"agree": 8, "disagree": 0, "too_close_to_tell": 7}, "mean_difference": -0.283, "mean_absolute_difference_as_percent_of_the_mean_size": 229.7, "mean_absolute_difference_in_changes_between_members_as_percent_of_their_mean_size": 4.2}}}, {"quantity": "the mean over sites of the level (+2/0) from the conduction edge once each charge has made the most downhill of its lowest few hops, if any, in eV", "methods_and_checks": ["Plane-wave PAW DFT, in periodic amorphous cells of about 72 metal atoms that a learned potential quenched and r²SCAN relaxed. r²SCAN found the structures, and the hybrids are single points there. DD-PBE0 has 1/ε∞ of exact exchange, and HISS is a double range-separated hybrid. \"HSE06, relaxed\" is no single point, but has each structure converged again in HSE06. At each charge DFT relaxed starting structures about the site, and for a full shell that stayed there a learned potential proposed more. The lowest form at the site was taken, which needn't be the lowest in the cell. Where hops were searched, it then settled, step by step, into any lower minimum that it reaches with its electrons kept, either over less than 0.2 eV or, if that minimum is no hop away, by a way no higher than its lowest hop. Values are for the settled form unless they say otherwise. A vacancy lies at that O site of the perfect film which is left over when all O are matched to those by the least movement, so it can move while trapped electrons stay on some of the same metals. An ionised one often settles at another site, and its main level then includes that move. Annealing, which wasn't done, would let an ionised one find lower sites and the glass close up further about it, and so raise its levels. A formation energy has the Fermi level at the conduction edge, counts O from ½O₂ and H from ½H₂ at rest, and has Kumagai and Oba's correction for a charge's images. A level (q/q′) is the Fermi level at which those charges tie. Levels are counted from the same method's conduction edge in the perfect cell, with its atoms at rest, so a negative one is in the gap and a positive one in the band. A site that has no such form, as one that traps nothing, has no value. Two sites of a cell that give the same values, as where they lead to one form, count once. The methods share their sites, so they can agree on a difference that is only the sites' scatter, and the margin is only about one standard error of a difference. From each method's conduction edge, 29 levels lay on average 0.57 eV higher in r²SCAN than in the RPA with G₀W₀'s edge, and 0.40 higher in HSE06 (19 and 14% of G₀W₀'s gap). DD-PBE0's and HISS's differed from the RPA's by 2 and 5% of it (root mean squares), though their gaps are 17% wider. In a larger sample r²SCAN's offset from the RPA was about 60% greater in Ga₂O₃ than in In-rich films, and HSE06's 35% (from seven and eight levels), so both probably understate a fall in levels with Ga. Shallow forms may ionise in a larger cell, and are commonest in films with little Ga. We found no measured thermodynamic level or formation energy of this defect in an amorphous film, so those and their trends with composition are unchecked. In crystalline ZnO, each method makes the vacancy deep, with no stable +1 charge, as is observed. Its filled level's depth there was 32% (1.0 eV) less than its absorption peak's energy in HSE06, which misses our bar of 0.8 eV, and 9 to 11% less in DD-PBE0 and HISS. With no bar set, 53 neutral vacancies' filled levels in amorphous InGaZnO₄ were compared with the mean optical depths of states in two sorts of transistor, which were put down to vacancies only by comparison with DFT. On average HSE06's were 17 and 31% too shallow, DD-PBE0's 36 and 13% too deep, and HISS's within 15%. HSE06's gap of amorphous InGaZnO₄ is 21% under measured ones, and DD-PBE0's and HISS's are 8 to 9% over."], "members": [{"member": "In:Ga:Zn = 0:1:0, cooled at 10 K/ps", "note": "Over 30 of 32 sites, with a standard error of about 0.06.", "r²SCAN": -0.06, "HSE06": -0.31, "DD-PBE0": -0.83, "HISS": -0.66, "HSE06, relaxed": -0.34}, {"member": "In:Ga:Zn = 0:5:1, cooled at 10 K/ps", "note": "Over 32 of 32 sites, with a standard error of about 0.06.", "r²SCAN": -0.15, "HSE06": -0.41, "DD-PBE0": -0.93, "HISS": -0.74, "HSE06, relaxed": -0.43}, {"member": "In:Ga:Zn = 0:2:1, cooled at 10 K/ps", "note": "Over 32 of 32 sites, with a standard error of about 0.06.", "r²SCAN": -0.05, "HSE06": -0.31, "DD-PBE0": -0.84, "HISS": -0.62, "HSE06, relaxed": -0.33}, {"member": "In:Ga:Zn = 0:1:1, cooled at 10 K/ps", "note": "Over 32 of 32 sites, with a standard error of about 0.07.", "r²SCAN": 0.11, "HSE06": -0.14, "DD-PBE0": -0.64, "HISS": -0.44, "HSE06, relaxed": -0.16}, {"member": "In:Ga:Zn = 0:1:2, cooled at 30 K/ps", "note": "Over 27 of 28 sites, with a standard error of about 0.05.", "r²SCAN": 0.14, "HSE06": -0.1, "DD-PBE0": -0.58, "HISS": -0.39, "HSE06, relaxed": -0.12}, {"member": "In:Ga:Zn = 0:1:5, cooled at 30 K/ps", "note": "Over 28 of 28 sites, with a standard error of about 0.06.", "r²SCAN": 0.14, "HSE06": -0.11, "DD-PBE0": -0.55, "HISS": -0.41, "HSE06, relaxed": -0.13}], "agreement": {"margin": 0.1, "all methods": {"on_each_member's_sign": {"agree": 1, "disagree": 3, "too_close_to_tell": 2}, "on_each_pair's_order": {"agree": 9, "disagree": 0, "too_close_to_tell": 6}}, "HSE06 against r²SCAN": {"on_each_member's_sign": {"agree": 1, "disagree": 2, "too_close_to_tell": 3}, "on_each_pair's_order": {"agree": 9, "disagree": 0, "too_close_to_tell": 6}, "mean_difference": -0.252, "mean_absolute_difference_as_percent_of_the_mean_size": 232.3, "mean_absolute_difference_in_changes_between_members_as_percent_of_their_mean_size": 5.9}, "DD-PBE0 against r²SCAN": {"on_each_member's_sign": {"agree": 1, "disagree": 3, "too_close_to_tell": 2}, "on_each_pair's_order": {"agree": 9, "disagree": 0, "too_close_to_tell": 6}, "mean_difference": -0.75, "mean_absolute_difference_as_percent_of_the_mean_size": 692.3, "mean_absolute_difference_in_changes_between_members_as_percent_of_their_mean_size": 31.7}, "HISS against r²SCAN": {"on_each_member's_sign": {"agree": 1, "disagree": 3, "too_close_to_tell": 2}, "on_each_pair's_order": {"agree": 9, "disagree": 0, "too_close_to_tell": 6}, "mean_difference": -0.565, "mean_absolute_difference_as_percent_of_the_mean_size": 521.5, "mean_absolute_difference_in_changes_between_members_as_percent_of_their_mean_size": 22.2}, "HSE06, relaxed against r²SCAN": {"on_each_member's_sign": {"agree": 1, "disagree": 3, "too_close_to_tell": 2}, "on_each_pair's_order": {"agree": 9, "disagree": 0, "too_close_to_tell": 6}, "mean_difference": -0.273, "mean_absolute_difference_as_percent_of_the_mean_size": 252.3, "mean_absolute_difference_in_changes_between_members_as_percent_of_their_mean_size": 6.3}}}, {"quantity": "the mean over sites of the level (+2/0) from the conduction edge with both charges at the chosen site, before any settling elsewhere, in eV", "methods_and_checks": ["Plane-wave PAW DFT, in periodic amorphous cells of about 72 metal atoms that a learned potential quenched and r²SCAN relaxed. r²SCAN found the structures, and the hybrids are single points there. DD-PBE0 has 1/ε∞ of exact exchange, and HISS is a double range-separated hybrid. \"HSE06, relaxed\" is no single point, but has each structure converged again in HSE06. At each charge DFT relaxed starting structures about the site, and for a full shell that stayed there a learned potential proposed more. The lowest form at the site was taken, which needn't be the lowest in the cell. Where hops were searched, it then settled, step by step, into any lower minimum that it reaches with its electrons kept, either over less than 0.2 eV or, if that minimum is no hop away, by a way no higher than its lowest hop. Values are for the settled form unless they say otherwise. A vacancy lies at that O site of the perfect film which is left over when all O are matched to those by the least movement, so it can move while trapped electrons stay on some of the same metals. An ionised one often settles at another site, and its main level then includes that move. Annealing, which wasn't done, would let an ionised one find lower sites and the glass close up further about it, and so raise its levels. A formation energy has the Fermi level at the conduction edge, counts O from ½O₂ and H from ½H₂ at rest, and has Kumagai and Oba's correction for a charge's images. A level (q/q′) is the Fermi level at which those charges tie. Levels are counted from the same method's conduction edge in the perfect cell, with its atoms at rest, so a negative one is in the gap and a positive one in the band. A site that has no such form, as one that traps nothing, has no value. Two sites of a cell that give the same values, as where they lead to one form, count once. The methods share their sites, so they can agree on a difference that is only the sites' scatter, and the margin is only about one standard error of a difference. From each method's conduction edge, 29 levels lay on average 0.57 eV higher in r²SCAN than in the RPA with G₀W₀'s edge, and 0.40 higher in HSE06 (19 and 14% of G₀W₀'s gap). DD-PBE0's and HISS's differed from the RPA's by 2 and 5% of it (root mean squares), though their gaps are 17% wider. In a larger sample r²SCAN's offset from the RPA was about 60% greater in Ga₂O₃ than in In-rich films, and HSE06's 35% (from seven and eight levels), so both probably understate a fall in levels with Ga. Shallow forms may ionise in a larger cell, and are commonest in films with little Ga. We found no measured thermodynamic level or formation energy of this defect in an amorphous film, so those and their trends with composition are unchecked. In crystalline ZnO, each method makes the vacancy deep, with no stable +1 charge, as is observed. Its filled level's depth there was 32% (1.0 eV) less than its absorption peak's energy in HSE06, which misses our bar of 0.8 eV, and 9 to 11% less in DD-PBE0 and HISS. With no bar set, 53 neutral vacancies' filled levels in amorphous InGaZnO₄ were compared with the mean optical depths of states in two sorts of transistor, which were put down to vacancies only by comparison with DFT. On average HSE06's were 17 and 31% too shallow, DD-PBE0's 36 and 13% too deep, and HISS's within 15%. HSE06's gap of amorphous InGaZnO₄ is 21% under measured ones, and DD-PBE0's and HISS's are 8 to 9% over."], "members": [{"member": "In:Ga:Zn = 0:1:0, cooled at 10 K/ps", "note": "Over 30 of 32 sites, with a standard error of about 0.06.", "r²SCAN": -0.5, "HSE06": -0.75, "DD-PBE0": -1.27, "HISS": -1.11, "HSE06, relaxed": -0.78}, {"member": "In:Ga:Zn = 0:5:1, cooled at 10 K/ps", "note": "Over 30 of 32 sites, with a standard error of about 0.05.", "r²SCAN": -0.41, "HSE06": -0.68, "DD-PBE0": -1.21, "HISS": -1.05, "HSE06, relaxed": -0.7}, {"member": "In:Ga:Zn = 0:2:1, cooled at 10 K/ps", "note": "Over 31 of 32 sites, with a standard error of about 0.05.", "r²SCAN": -0.28, "HSE06": -0.55, "DD-PBE0": -1.08, "HISS": -0.89, "HSE06, relaxed": -0.57}, {"member": "In:Ga:Zn = 0:1:1, cooled at 10 K/ps", "note": "Over 31 of 32 sites, with a standard error of about 0.07.", "r²SCAN": -0.38, "HSE06": -0.65, "DD-PBE0": -1.16, "HISS": -0.97, "HSE06, relaxed": -0.66}, {"member": "In:Ga:Zn = 0:1:2, cooled at 30 K/ps", "note": "Over 26 of 28 sites, with a standard error of about 0.05.", "r²SCAN": -0.16, "HSE06": -0.43, "DD-PBE0": -0.92, "HISS": -0.76, "HSE06, relaxed": -0.45}, {"member": "In:Ga:Zn = 0:1:5, cooled at 30 K/ps", "note": "Over 28 of 28 sites, with a standard error of about 0.06.", "r²SCAN": -0.17, "HSE06": -0.44, "DD-PBE0": -0.88, "HISS": -0.74, "HSE06, relaxed": -0.45}], "agreement": {"margin": 0.1, "all methods": {"on_each_member's_sign": {"agree": 6, "disagree": 0}, "on_each_pair's_order": {"agree": 10, "disagree": 0, "too_close_to_tell": 5}}, "HSE06 against r²SCAN": {"on_each_member's_sign": {"agree": 6, "disagree": 0}, "on_each_pair's_order": {"agree": 10, "disagree": 0, "too_close_to_tell": 5}, "mean_difference": -0.267, "mean_absolute_difference_as_percent_of_the_mean_size": 84.2, "mean_absolute_difference_in_changes_between_members_as_percent_of_their_mean_size": 4.0}, "DD-PBE0 against r²SCAN": {"on_each_member's_sign": {"agree": 6, "disagree": 0}, "on_each_pair's_order": {"agree": 11, "disagree": 0, "too_close_to_tell": 4}, "mean_difference": -0.77, "mean_absolute_difference_as_percent_of_the_mean_size": 243.2, "mean_absolute_difference_in_changes_between_members_as_percent_of_their_mean_size": 23.0}, "HISS against r²SCAN": {"on_each_member's_sign": {"agree": 6, "disagree": 0}, "on_each_pair's_order": {"agree": 11, "disagree": 0, "too_close_to_tell": 4}, "mean_difference": -0.603, "mean_absolute_difference_as_percent_of_the_mean_size": 190.5, "mean_absolute_difference_in_changes_between_members_as_percent_of_their_mean_size": 16.7}, "HSE06, relaxed against r²SCAN": {"on_each_member's_sign": {"agree": 6, "disagree": 0}, "on_each_pair's_order": {"agree": 11, "disagree": 0, "too_close_to_tell": 4}, "mean_difference": -0.285, "mean_absolute_difference_as_percent_of_the_mean_size": 90.0, "mean_absolute_difference_in_changes_between_members_as_percent_of_their_mean_size": 3.6}}}, {"quantity": "the mean over sites of the formation energy at charge +2, in eV", "methods_and_checks": ["Plane-wave PAW DFT, in periodic amorphous cells of about 72 metal atoms that a learned potential quenched and r²SCAN relaxed. r²SCAN found the structures, and the hybrids are single points there. DD-PBE0 has 1/ε∞ of exact exchange, and HISS is a double range-separated hybrid. \"HSE06, relaxed\" is no single point, but has each structure converged again in HSE06. At each charge DFT relaxed starting structures about the site, and for a full shell that stayed there a learned potential proposed more. The lowest form at the site was taken, which needn't be the lowest in the cell. Where hops were searched, it then settled, step by step, into any lower minimum that it reaches with its electrons kept, either over less than 0.2 eV or, if that minimum is no hop away, by a way no higher than its lowest hop. Values are for the settled form unless they say otherwise. A vacancy lies at that O site of the perfect film which is left over when all O are matched to those by the least movement, so it can move while trapped electrons stay on some of the same metals. An ionised one often settles at another site, and its main level then includes that move. Annealing, which wasn't done, would let an ionised one find lower sites and the glass close up further about it, and so raise its levels. A formation energy has the Fermi level at the conduction edge, counts O from ½O₂ and H from ½H₂ at rest, and has Kumagai and Oba's correction for a charge's images. A level (q/q′) is the Fermi level at which those charges tie. Levels are counted from the same method's conduction edge in the perfect cell, with its atoms at rest, so a negative one is in the gap and a positive one in the band. A site that has no such form, as one that traps nothing, has no value. Two sites of a cell that give the same values, as where they lead to one form, count once. The methods share their sites, so they can agree on a difference that is only the sites' scatter, and the margin is only about one standard error of a difference. From each method's conduction edge, 29 levels lay on average 0.57 eV higher in r²SCAN than in the RPA with G₀W₀'s edge, and 0.40 higher in HSE06 (19 and 14% of G₀W₀'s gap). DD-PBE0's and HISS's differed from the RPA's by 2 and 5% of it (root mean squares), though their gaps are 17% wider. In a larger sample r²SCAN's offset from the RPA was about 60% greater in Ga₂O₃ than in In-rich films, and HSE06's 35% (from seven and eight levels), so both probably understate a fall in levels with Ga. Shallow forms may ionise in a larger cell, and are commonest in films with little Ga. We found no measured thermodynamic level or formation energy of this defect in an amorphous film, so those and their trends with composition are unchecked. In crystalline ZnO, each method makes the vacancy deep, with no stable +1 charge, as is observed. Its filled level's depth there was 32% (1.0 eV) less than its absorption peak's energy in HSE06, which misses our bar of 0.8 eV, and 9 to 11% less in DD-PBE0 and HISS. With no bar set, 53 neutral vacancies' filled levels in amorphous InGaZnO₄ were compared with the mean optical depths of states in two sorts of transistor, which were put down to vacancies only by comparison with DFT. On average HSE06's were 17 and 31% too shallow, DD-PBE0's 36 and 13% too deep, and HISS's within 15%. HSE06's gap of amorphous InGaZnO₄ is 21% under measured ones, and DD-PBE0's and HISS's are 8 to 9% over."], "members": [{"member": "In:Ga:Zn = 0:1:0, cooled at 10 K/ps", "note": "Over 31 of 32 sites, with a standard error of about 0.13.", "r²SCAN": 4.57, "HSE06": 4.89, "DD-PBE0": 6.03, "HISS": 5.98, "HSE06, relaxed": 4.94}, {"member": "In:Ga:Zn = 0:5:1, cooled at 10 K/ps", "note": "Over 32 of 32 sites, with a standard error of about 0.11.", "r²SCAN": 4.35, "HSE06": 4.71, "DD-PBE0": 5.88, "HISS": 5.79, "HSE06, relaxed": 4.75}, {"member": "In:Ga:Zn = 0:2:1, cooled at 10 K/ps", "note": "Over 32 of 32 sites, with a standard error of about 0.13.", "r²SCAN": 4.37, "HSE06": 4.74, "DD-PBE0": 5.93, "HISS": 5.8, "HSE06, relaxed": 4.79}, {"member": "In:Ga:Zn = 0:1:1, cooled at 10 K/ps", "note": "Over 32 of 32 sites, with a standard error of about 0.18.", "r²SCAN": 4.03, "HSE06": 4.42, "DD-PBE0": 5.54, "HISS": 5.46, "HSE06, relaxed": 4.45}, {"member": "In:Ga:Zn = 0:1:2, cooled at 30 K/ps", "note": "Over 28 of 28 sites, with a standard error of about 0.12.", "r²SCAN": 3.75, "HSE06": 4.12, "DD-PBE0": 5.2, "HISS": 5.15, "HSE06, relaxed": 4.14}, {"member": "In:Ga:Zn = 0:1:5, cooled at 30 K/ps", "note": "Over 28 of 28 sites, with a standard error of about 0.13.", "r²SCAN": 3.65, "HSE06": 4.04, "DD-PBE0": 5.0, "HISS": 5.04, "HSE06, relaxed": 4.06}], "agreement": {"margin": 0.25, "all methods": {"on_each_member's_sign": {"agree": 6, "disagree": 0}, "on_each_pair's_order": {"agree": 11, "disagree": 0, "too_close_to_tell": 4}}, "HSE06 against r²SCAN": {"on_each_member's_sign": {"agree": 6, "disagree": 0}, "on_each_pair's_order": {"agree": 11, "disagree": 0, "too_close_to_tell": 4}, "mean_difference": 0.367, "mean_absolute_difference_as_percent_of_the_mean_size": 8.9, "mean_absolute_difference_in_changes_between_members_as_percent_of_their_mean_size": 6.5}, "DD-PBE0 against r²SCAN": {"on_each_member's_sign": {"agree": 6, "disagree": 0}, "on_each_pair's_order": {"agree": 11, "disagree": 0, "too_close_to_tell": 4}, "mean_difference": 1.48, "mean_absolute_difference_as_percent_of_the_mean_size": 35.8, "mean_absolute_difference_in_changes_between_members_as_percent_of_their_mean_size": 19.8}, "HISS against r²SCAN": {"on_each_member's_sign": {"agree": 6, "disagree": 0}, "on_each_pair's_order": {"agree": 11, "disagree": 0, "too_close_to_tell": 4}, "mean_difference": 1.42, "mean_absolute_difference_as_percent_of_the_mean_size": 34.4, "mean_absolute_difference_in_changes_between_members_as_percent_of_their_mean_size": 5.3}, "HSE06, relaxed against r²SCAN": {"on_each_member's_sign": {"agree": 6, "disagree": 0}, "on_each_pair's_order": {"agree": 11, "disagree": 0, "too_close_to_tell": 4}, "mean_difference": 0.402, "mean_absolute_difference_as_percent_of_the_mean_size": 9.7, "mean_absolute_difference_in_changes_between_members_as_percent_of_their_mean_size": 5.2}}}, {"quantity": "the mean over sites of the formation energy at charge 0, in eV", "methods_and_checks": ["Plane-wave PAW DFT, in periodic amorphous cells of about 72 metal atoms that a learned potential quenched and r²SCAN relaxed. r²SCAN found the structures, and the hybrids are single points there. DD-PBE0 has 1/ε∞ of exact exchange, and HISS is a double range-separated hybrid. \"HSE06, relaxed\" is no single point, but has each structure converged again in HSE06. At each charge DFT relaxed starting structures about the site, and for a full shell that stayed there a learned potential proposed more. The lowest form at the site was taken, which needn't be the lowest in the cell. Where hops were searched, it then settled, step by step, into any lower minimum that it reaches with its electrons kept, either over less than 0.2 eV or, if that minimum is no hop away, by a way no higher than its lowest hop. Values are for the settled form unless they say otherwise. A vacancy lies at that O site of the perfect film which is left over when all O are matched to those by the least movement, so it can move while trapped electrons stay on some of the same metals. An ionised one often settles at another site, and its main level then includes that move. Annealing, which wasn't done, would let an ionised one find lower sites and the glass close up further about it, and so raise its levels. A formation energy has the Fermi level at the conduction edge, counts O from ½O₂ and H from ½H₂ at rest, and has Kumagai and Oba's correction for a charge's images. A level (q/q′) is the Fermi level at which those charges tie. Levels are counted from the same method's conduction edge in the perfect cell, with its atoms at rest, so a negative one is in the gap and a positive one in the band. A site that has no such form, as one that traps nothing, has no value. Two sites of a cell that give the same values, as where they lead to one form, count once. The methods share their sites, so they can agree on a difference that is only the sites' scatter, and the margin is only about one standard error of a difference. From each method's conduction edge, 29 levels lay on average 0.57 eV higher in r²SCAN than in the RPA with G₀W₀'s edge, and 0.40 higher in HSE06 (19 and 14% of G₀W₀'s gap). DD-PBE0's and HISS's differed from the RPA's by 2 and 5% of it (root mean squares), though their gaps are 17% wider. In a larger sample r²SCAN's offset from the RPA was about 60% greater in Ga₂O₃ than in In-rich films, and HSE06's 35% (from seven and eight levels), so both probably understate a fall in levels with Ga. Shallow forms may ionise in a larger cell, and are commonest in films with little Ga. We found no measured thermodynamic level or formation energy of this defect in an amorphous film, so those and their trends with composition are unchecked. In crystalline ZnO, each method makes the vacancy deep, with no stable +1 charge, as is observed. Its filled level's depth there was 32% (1.0 eV) less than its absorption peak's energy in HSE06, which misses our bar of 0.8 eV, and 9 to 11% less in DD-PBE0 and HISS. With no bar set, 53 neutral vacancies' filled levels in amorphous InGaZnO₄ were compared with the mean optical depths of states in two sorts of transistor, which were put down to vacancies only by comparison with DFT. On average HSE06's were 17 and 31% too shallow, DD-PBE0's 36 and 13% too deep, and HISS's within 15%. HSE06's gap of amorphous InGaZnO₄ is 21% under measured ones, and DD-PBE0's and HISS's are 8 to 9% over."], "members": [{"member": "In:Ga:Zn = 0:1:0, cooled at 10 K/ps", "note": "Over 32 of 32 sites, with a standard error of about 0.07.", "r²SCAN": 4.11, "HSE06": 3.92, "DD-PBE0": 4.03, "HISS": 4.3, "HSE06, relaxed": 3.92}, {"member": "In:Ga:Zn = 0:5:1, cooled at 10 K/ps", "note": "Over 32 of 32 sites, with a standard error of about 0.07.", "r²SCAN": 3.98, "HSE06": 3.8, "DD-PBE0": 3.91, "HISS": 4.17, "HSE06, relaxed": 3.8}, {"member": "In:Ga:Zn = 0:2:1, cooled at 10 K/ps", "note": "Over 32 of 32 sites, with a standard error of about 0.06.", "r²SCAN": 3.99, "HSE06": 3.83, "DD-PBE0": 3.95, "HISS": 4.23, "HSE06, relaxed": 3.83}, {"member": "In:Ga:Zn = 0:1:1, cooled at 10 K/ps", "note": "Over 32 of 32 sites, with a standard error of about 0.06.", "r²SCAN": 3.92, "HSE06": 3.77, "DD-PBE0": 3.89, "HISS": 4.2, "HSE06, relaxed": 3.77}, {"member": "In:Ga:Zn = 0:1:2, cooled at 30 K/ps", "note": "Over 28 of 28 sites, with a standard error of about 0.06.", "r²SCAN": 3.82, "HSE06": 3.67, "DD-PBE0": 3.77, "HISS": 4.08, "HSE06, relaxed": 3.66}, {"member": "In:Ga:Zn = 0:1:5, cooled at 30 K/ps", "note": "Over 28 of 28 sites, with a standard error of about 0.06.", "r²SCAN": 3.57, "HSE06": 3.43, "DD-PBE0": 3.52, "HISS": 3.85, "HSE06, relaxed": 3.43}], "agreement": {"margin": 0.1, "all methods": {"on_each_member's_sign": {"agree": 6, "disagree": 0}, "on_each_pair's_order": {"agree": 8, "disagree": 0, "too_close_to_tell": 7}}, "HSE06 against r²SCAN": {"on_each_member's_sign": {"agree": 6, "disagree": 0}, "on_each_pair's_order": {"agree": 10, "disagree": 0, "too_close_to_tell": 5}, "mean_difference": -0.162, "mean_absolute_difference_as_percent_of_the_mean_size": 4.1, "mean_absolute_difference_in_changes_between_members_as_percent_of_their_mean_size": 10.7}, "DD-PBE0 against r²SCAN": {"on_each_member's_sign": {"agree": 6, "disagree": 0}, "on_each_pair's_order": {"agree": 10, "disagree": 0, "too_close_to_tell": 5}, "mean_difference": -0.0533, "mean_absolute_difference_as_percent_of_the_mean_size": 1.4, "mean_absolute_difference_in_changes_between_members_as_percent_of_their_mean_size": 10.4}, "HISS against r²SCAN": {"on_each_member's_sign": {"agree": 6, "disagree": 0}, "on_each_pair's_order": {"agree": 8, "disagree": 0, "too_close_to_tell": 7}, "mean_difference": 0.24, "mean_absolute_difference_as_percent_of_the_mean_size": 6.2, "mean_absolute_difference_in_changes_between_members_as_percent_of_their_mean_size": 22.6}, "HSE06, relaxed against r²SCAN": {"on_each_member's_sign": {"agree": 6, "disagree": 0}, "on_each_pair's_order": {"agree": 10, "disagree": 0, "too_close_to_tell": 5}, "mean_difference": -0.163, "mean_absolute_difference_as_percent_of_the_mean_size": 4.2, "mean_absolute_difference_in_changes_between_members_as_percent_of_their_mean_size": 10.4}}}, {"quantity": "the mean over sites of the trapped electrons' Kohn–Sham level, where it's the highest filled one, at charge 0, from the conduction edge, in eV", "methods_and_checks": ["Plane-wave PAW DFT, in periodic amorphous cells of about 72 metal atoms that a learned potential quenched and r²SCAN relaxed. r²SCAN found the structures, and the hybrids are single points there. DD-PBE0 has 1/ε∞ of exact exchange, and HISS is a double range-separated hybrid. \"HSE06, relaxed\" is no single point, but has each structure converged again in HSE06. At each charge DFT relaxed starting structures about the site, and for a full shell that stayed there a learned potential proposed more. The lowest form at the site was taken, which needn't be the lowest in the cell. Where hops were searched, it then settled, step by step, into any lower minimum that it reaches with its electrons kept, either over less than 0.2 eV or, if that minimum is no hop away, by a way no higher than its lowest hop. Values are for the settled form unless they say otherwise. A vacancy lies at that O site of the perfect film which is left over when all O are matched to those by the least movement, so it can move while trapped electrons stay on some of the same metals. An ionised one often settles at another site, and its main level then includes that move. Annealing, which wasn't done, would let an ionised one find lower sites and the glass close up further about it, and so raise its levels. A formation energy has the Fermi level at the conduction edge, counts O from ½O₂ and H from ½H₂ at rest, and has Kumagai and Oba's correction for a charge's images. A level (q/q′) is the Fermi level at which those charges tie. Levels are counted from the same method's conduction edge in the perfect cell, with its atoms at rest, so a negative one is in the gap and a positive one in the band. A site that has no such form, as one that traps nothing, has no value. Two sites of a cell that give the same values, as where they lead to one form, count once. The methods share their sites, so they can agree on a difference that is only the sites' scatter, and the margin is only about one standard error of a difference. From each method's conduction edge, 29 levels lay on average 0.57 eV higher in r²SCAN than in the RPA with G₀W₀'s edge, and 0.40 higher in HSE06 (19 and 14% of G₀W₀'s gap). DD-PBE0's and HISS's differed from the RPA's by 2 and 5% of it (root mean squares), though their gaps are 17% wider. In a larger sample r²SCAN's offset from the RPA was about 60% greater in Ga₂O₃ than in In-rich films, and HSE06's 35% (from seven and eight levels), so both probably understate a fall in levels with Ga. Shallow forms may ionise in a larger cell, and are commonest in films with little Ga. We found no measured thermodynamic level or formation energy of this defect in an amorphous film, so those and their trends with composition are unchecked. In crystalline ZnO, each method makes the vacancy deep, with no stable +1 charge, as is observed. Its filled level's depth there was 32% (1.0 eV) less than its absorption peak's energy in HSE06, which misses our bar of 0.8 eV, and 9 to 11% less in DD-PBE0 and HISS. With no bar set, 53 neutral vacancies' filled levels in amorphous InGaZnO₄ were compared with the mean optical depths of states in two sorts of transistor, which were put down to vacancies only by comparison with DFT. On average HSE06's were 17 and 31% too shallow, DD-PBE0's 36 and 13% too deep, and HISS's within 15%. HSE06's gap of amorphous InGaZnO₄ is 21% under measured ones, and DD-PBE0's and HISS's are 8 to 9% over."], "members": [{"member": "In:Ga:Zn = 0:1:0, cooled at 10 K/ps", "note": "Over 29 of 32 sites, with a standard error of about 0.07. It leaves out any site whose level is buried in the valence band in one of these methods, and so may be too shallow.", "r²SCAN": -1.72, "HSE06": -2.47, "DD-PBE0": -3.61, "HISS": -3.14, "HSE06, relaxed": -2.49}, {"member": "In:Ga:Zn = 0:5:1, cooled at 10 K/ps", "note": "Over 29 of 32 sites, with a standard error of about 0.06. It leaves out any site whose level is buried in the valence band in one of these methods, and so may be too shallow.", "r²SCAN": -1.65, "HSE06": -2.42, "DD-PBE0": -3.58, "HISS": -3.09, "HSE06, relaxed": -2.43}, {"member": "In:Ga:Zn = 0:2:1, cooled at 10 K/ps", "note": "Over 32 of 32 sites, with a standard error of about 0.07. It leaves out any site whose level is buried in the valence band in one of these methods, and so may be too shallow.", "HSE06": -2.36, "DD-PBE0": -3.55, "HISS": -3.01, "HSE06, relaxed": -2.36}, {"member": "In:Ga:Zn = 0:1:1, cooled at 10 K/ps", "note": "Over 26 of 32 sites, with a standard error of about 0.07. It leaves out any site whose level is buried in the valence band in one of these methods, and so may be too shallow.", "r²SCAN": -1.39, "HSE06": -2.17, "DD-PBE0": -3.29, "HISS": -2.79, "HSE06, relaxed": -2.15}, {"member": "In:Ga:Zn = 0:1:2, cooled at 30 K/ps", "note": "Over 26 of 28 sites, with a standard error of about 0.07. It leaves out any site whose level is buried in the valence band in one of these methods, and so may be too shallow.", "r²SCAN": -1.09, "HSE06": -1.85, "DD-PBE0": -2.93, "HISS": -2.43, "HSE06, relaxed": -1.86}, {"member": "In:Ga:Zn = 0:1:5, cooled at 30 K/ps", "note": "Over 24 of 28 sites, with a standard error of about 0.07. It leaves out any site whose level is buried in the valence band in one of these methods, and so may be too shallow.", "r²SCAN": -0.88, "HSE06": -1.62, "DD-PBE0": -2.57, "HISS": -2.17, "HSE06, relaxed": -1.6}], "agreement": {"margin": 0.11, "all methods": {"on_each_member's_sign": {"agree": 6, "disagree": 0}, "on_each_pair's_order": {"agree": 12, "disagree": 0, "too_close_to_tell": 3}}, "DD-PBE0 against HSE06": {"on_each_member's_sign": {"agree": 6, "disagree": 0}, "on_each_pair's_order": {"agree": 12, "disagree": 0, "too_close_to_tell": 3}, "mean_difference": -1.11, "mean_absolute_difference_as_percent_of_the_mean_size": 51.5, "mean_absolute_difference_in_changes_between_members_as_percent_of_their_mean_size": 23.7}, "HISS against HSE06": {"on_each_member's_sign": {"agree": 6, "disagree": 0}, "on_each_pair's_order": {"agree": 12, "disagree": 0, "too_close_to_tell": 3}, "mean_difference": -0.623, "mean_absolute_difference_as_percent_of_the_mean_size": 29.0, "mean_absolute_difference_in_changes_between_members_as_percent_of_their_mean_size": 14.6}, "HSE06, relaxed against HSE06": {"on_each_member's_sign": {"agree": 6, "disagree": 0}, "on_each_pair's_order": {"agree": 12, "disagree": 0, "too_close_to_tell": 3}, "mean_difference": 0.0, "mean_absolute_difference_as_percent_of_the_mean_size": 0.6, "mean_absolute_difference_in_changes_between_members_as_percent_of_their_mean_size": 4.9}, "r²SCAN against HSE06": {"on_each_member's_sign": {"agree": 5, "disagree": 0}, "on_each_pair's_order": {"agree": 9, "disagree": 0, "too_close_to_tell": 1}, "mean_difference": 0.76, "mean_absolute_difference_as_percent_of_the_mean_size": 36.1, "mean_absolute_difference_in_changes_between_members_as_percent_of_their_mean_size": 4.4}}}, {"quantity": "the mean over sites of the barrier of the lowest hop found at charge +2 (the vacancy moves), in eV", "methods_and_checks": ["Plane-wave PAW DFT, in periodic amorphous cells of about 72 metal atoms that a learned potential quenched and r²SCAN relaxed. r²SCAN found the structures, and the hybrids are single points there. DD-PBE0 has 1/ε∞ of exact exchange, and HISS is a double range-separated hybrid. \"HSE06, relaxed\" is no single point, but has each structure converged again in HSE06. At each charge DFT relaxed starting structures about the site, and for a full shell that stayed there a learned potential proposed more. The lowest form at the site was taken, which needn't be the lowest in the cell. Where hops were searched, it then settled, step by step, into any lower minimum that it reaches with its electrons kept, either over less than 0.2 eV or, if that minimum is no hop away, by a way no higher than its lowest hop. Values are for the settled form unless they say otherwise. A vacancy lies at that O site of the perfect film which is left over when all O are matched to those by the least movement, so it can move while trapped electrons stay on some of the same metals. An ionised one often settles at another site, and its main level then includes that move. Annealing, which wasn't done, would let an ionised one find lower sites and the glass close up further about it, and so raise its levels. A hop moves an O or H by over 1.5 Å to another site, or changes what an H is bonded to. It keeps any trapped electrons at every minimum and saddle on its way, and in r²SCAN has a barrier back of at least 0.15 eV. Its barrier is r²SCAN's highest saddle over the start, with no zero-point energy or correction for images. Where it has several, those within 0.1 eV of that one were tested too, and some lower ones, as where its prefactor is large. Its rate adds the waiting time over any of them that lengthens the wait by a quarter or more in some method. An untested one may still be the slowest. A rate is along that one way, and counts no time in any minimum but the start. A hop's end may fall further. A single hop may be undone, so these aren't the activation energies of diffusion. A hop is a site's lowest of its sort in r²SCAN, even where the defect would sooner ionise. A site has no value where none of that sort was converged, and may have none where its search suggests a lower one, so those that have one needn't be typical. Nor has it one in a method in which the hop is shallow, with a filled level at its start or a counted saddle over the conduction edge or within 0.3 eV of it. Two sites of a cell that give the same values, as where they lead to one form, count once. The methods share their sites, so they can agree on a difference that is only the sites' scatter, and the margin is only about one standard error of a difference. Against the RPA at the same structures, 36 barriers of defects with H were on average 12% lower in r²SCAN, and 7 to 8% in HSE06 and DD-PBE0, while HISS's scattered by 12%. For 24 of bare vacancies, the root mean square difference was 5% in HSE06 and DD-PBE0, 10% in r²SCAN and 14% in HISS. Converged again in cells eight times as large, in r²SCAN at the lower cutoff, 61 barriers moved by 0.10 eV (root mean square; 12% of their mean), and most where the defect rearranges the film widely. Nine more had saddles whose filled level lay over r²SCAN's conduction edge or within 0.3 eV of it, and at least four of those ionised. Even with their electrons kept at the defect, the nine fell by 25% on average (17% in HSE06 at those structures), and two by over 75%. We found no measured barrier or rate that is known to be this defect's, so these values are unchecked. Models of films' anneals and transistors' drift that were built on like calculations have missed their tests against measurements."], "members": [{"member": "In:Ga:Zn = 0:1:0, cooled at 10 K/ps", "note": "Over 31 of 32 sites, with a standard error of about 0.05.", "r²SCAN": 0.56, "HSE06": 0.56, "DD-PBE0": 0.57, "HISS": 0.56, "HSE06, relaxed": 0.56}, {"member": "In:Ga:Zn = 0:5:1, cooled at 10 K/ps", "note": "Over 28 of 32 sites, with a standard error of about 0.07.", "r²SCAN": 0.64, "HSE06": 0.65, "DD-PBE0": 0.66, "HISS": 0.67, "HSE06, relaxed": 0.65}, {"member": "In:Ga:Zn = 0:2:1, cooled at 10 K/ps", "note": "Over 30 of 32 sites, with a standard error of about 0.10.", "r²SCAN": 0.71, "HSE06": 0.75, "DD-PBE0": 0.79, "HISS": 0.85, "HSE06, relaxed": 0.75}, {"member": "In:Ga:Zn = 0:1:1, cooled at 10 K/ps", "note": "Over 32 of 32 sites, with a standard error of about 0.08.", "r²SCAN": 0.77, "HSE06": 0.79, "DD-PBE0": 0.81, "HISS": 0.85, "HSE06, relaxed": 0.79}, {"member": "In:Ga:Zn = 0:1:2, cooled at 30 K/ps", "note": "Over 27 of 28 sites, with a standard error of about 0.06.", "r²SCAN": 0.68, "HSE06": 0.7, "DD-PBE0": 0.71, "HISS": 0.72, "HSE06, relaxed": 0.7}, {"member": "In:Ga:Zn = 0:1:5, cooled at 30 K/ps", "note": "Over 26 of 28 sites, with a standard error of about 0.07.", "r²SCAN": 0.74, "HSE06": 0.77, "DD-PBE0": 0.79, "HISS": 0.84, "HSE06, relaxed": 0.77}], "agreement": {"margin": 0.14, "all methods": {"on_each_member's_sign": {"agree": 6, "disagree": 0}, "on_each_pair's_order": {"agree": 3, "disagree": 0, "too_close_to_tell": 12}}, "HSE06 against r²SCAN": {"on_each_member's_sign": {"agree": 6, "disagree": 0}, "on_each_pair's_order": {"agree": 3, "disagree": 0, "too_close_to_tell": 12}, "mean_difference": 0.02, "mean_absolute_difference_as_percent_of_the_mean_size": 2.9, "mean_absolute_difference_in_changes_between_members_as_percent_of_their_mean_size": null}, "DD-PBE0 against r²SCAN": {"on_each_member's_sign": {"agree": 6, "disagree": 0}, "on_each_pair's_order": {"agree": 3, "disagree": 0, "too_close_to_tell": 12}, "mean_difference": 0.0383, "mean_absolute_difference_as_percent_of_the_mean_size": 5.6, "mean_absolute_difference_in_changes_between_members_as_percent_of_their_mean_size": null}, "HISS against r²SCAN": {"on_each_member's_sign": {"agree": 6, "disagree": 0}, "on_each_pair's_order": {"agree": 3, "disagree": 0, "too_close_to_tell": 12}, "mean_difference": 0.065, "mean_absolute_difference_as_percent_of_the_mean_size": 9.5, "mean_absolute_difference_in_changes_between_members_as_percent_of_their_mean_size": null}, "HSE06, relaxed against r²SCAN": {"on_each_member's_sign": {"agree": 6, "disagree": 0}, "on_each_pair's_order": {"agree": 3, "disagree": 0, "too_close_to_tell": 12}, "mean_difference": 0.02, "mean_absolute_difference_as_percent_of_the_mean_size": 2.9, "mean_absolute_difference_in_changes_between_members_as_percent_of_their_mean_size": null}}}, {"quantity": "the mean over sites of log10 of the rate per second of the lowest hop found at charge +2 (the vacancy moves), at 400 °C", "methods_and_checks": ["Plane-wave PAW DFT, in periodic amorphous cells of about 72 metal atoms that a learned potential quenched and r²SCAN relaxed. r²SCAN found the structures, and the hybrids are single points there. DD-PBE0 has 1/ε∞ of exact exchange, and HISS is a double range-separated hybrid. \"HSE06, relaxed\" is no single point, but has each structure converged again in HSE06. At each charge DFT relaxed starting structures about the site, and for a full shell that stayed there a learned potential proposed more. The lowest form at the site was taken, which needn't be the lowest in the cell. Where hops were searched, it then settled, step by step, into any lower minimum that it reaches with its electrons kept, either over less than 0.2 eV or, if that minimum is no hop away, by a way no higher than its lowest hop. Values are for the settled form unless they say otherwise. A vacancy lies at that O site of the perfect film which is left over when all O are matched to those by the least movement, so it can move while trapped electrons stay on some of the same metals. An ionised one often settles at another site, and its main level then includes that move. Annealing, which wasn't done, would let an ionised one find lower sites and the glass close up further about it, and so raise its levels. A hop moves an O or H by over 1.5 Å to another site, or changes what an H is bonded to. It keeps any trapped electrons at every minimum and saddle on its way, and in r²SCAN has a barrier back of at least 0.15 eV. Its barrier is r²SCAN's highest saddle over the start, with no zero-point energy or correction for images. Where it has several, those within 0.1 eV of that one were tested too, and some lower ones, as where its prefactor is large. Its rate adds the waiting time over any of them that lengthens the wait by a quarter or more in some method. An untested one may still be the slowest. A rate is along that one way, and counts no time in any minimum but the start. A hop's end may fall further. A single hop may be undone, so these aren't the activation energies of diffusion. A hop is a site's lowest of its sort in r²SCAN, even where the defect would sooner ionise. A site has no value where none of that sort was converged, and may have none where its search suggests a lower one, so those that have one needn't be typical. Nor has it one in a method in which the hop is shallow, with a filled level at its start or a counted saddle over the conduction edge or within 0.3 eV of it. Rates are from harmonic transition-state theory with quantum modes and no thermal expansion, times Skodje and Truhlar's tunnelling factor for a parabolic barrier. A prefactor is one saddle's rate divided by exp(−barrier/kT), so it includes the zero-point energy, which the barrier leaves out. Every method's rate has r²SCAN's prefactor, in which any other mode within 15 cm⁻¹ of zero counts as 15. Two sites of a cell that give the same values, as where they lead to one form, count once. The methods share their sites, so they can agree on a difference that is only the sites' scatter, and the margin is only about one standard error of a difference. Against the RPA at the same structures, 36 barriers of defects with H were on average 12% lower in r²SCAN, and 7 to 8% in HSE06 and DD-PBE0, while HISS's scattered by 12%. For 24 of bare vacancies, the root mean square difference was 5% in HSE06 and DD-PBE0, 10% in r²SCAN and 14% in HISS. Converged again in cells eight times as large, in r²SCAN at the lower cutoff, 61 barriers moved by 0.10 eV (root mean square; 12% of their mean), and most where the defect rearranges the film widely. Nine more had saddles whose filled level lay over r²SCAN's conduction edge or within 0.3 eV of it, and at least four of those ionised. Even with their electrons kept at the defect, the nine fell by 25% on average (17% in HSE06 at those structures), and two by over 75%. We found no measured barrier or rate that is known to be this defect's, so these values are unchecked. Models of films' anneals and transistors' drift that were built on like calculations have missed their tests against measurements."], "members": [{"member": "In:Ga:Zn = 0:1:0, cooled at 10 K/ps", "note": "Over 29 of 32 sites, with a standard error of about 0.38.", "r²SCAN": 8.4, "HSE06": 8.4, "DD-PBE0": 8.4, "HISS": 8.4, "HSE06, relaxed": 8.4}, {"member": "In:Ga:Zn = 0:5:1, cooled at 10 K/ps", "note": "Over 28 of 32 sites, with a standard error of about 0.42.", "r²SCAN": 8.2, "HSE06": 8.2, "DD-PBE0": 8.1, "HISS": 8.0, "HSE06, relaxed": 8.2}, {"member": "In:Ga:Zn = 0:2:1, cooled at 10 K/ps", "note": "Over 30 of 32 sites, with a standard error of about 0.70.", "r²SCAN": 7.8, "HSE06": 7.6, "DD-PBE0": 7.3, "HISS": 6.9, "HSE06, relaxed": 7.6}, {"member": "In:Ga:Zn = 0:1:1, cooled at 10 K/ps", "note": "Over 32 of 32 sites, with a standard error of about 0.53. At 1 of the 32 sites the hop is too fast for the theory in some method, and the mean takes its formula's rate all the same, up to kT/h.", "r²SCAN": 7.1, "HSE06": 7.0, "DD-PBE0": 6.8, "HISS": 6.5, "HSE06, relaxed": 7.0}, {"member": "In:Ga:Zn = 0:1:2, cooled at 30 K/ps", "note": "Over 26 of 28 sites, with a standard error of about 0.47. At 1 of the 28 sites the hop is too fast for the theory in some method, and the mean takes its formula's rate all the same, up to kT/h.", "r²SCAN": 7.9, "HSE06": 7.7, "DD-PBE0": 7.6, "HISS": 7.5, "HSE06, relaxed": 7.7}, {"member": "In:Ga:Zn = 0:1:5, cooled at 30 K/ps", "note": "Over 25 of 28 sites, with a standard error of about 0.53.", "r²SCAN": 7.4, "HSE06": 7.1, "DD-PBE0": 7.0, "HISS": 6.5, "HSE06, relaxed": 7.1}], "agreement": {"margin": 0.99, "all methods": {"on_each_member's_sign": {"agree": 6, "disagree": 0}, "on_each_pair's_order": {"agree": 3, "disagree": 0, "too_close_to_tell": 12}}, "HSE06 against r²SCAN": {"on_each_member's_sign": {"agree": 6, "disagree": 0}, "on_each_pair's_order": {"agree": 3, "disagree": 0, "too_close_to_tell": 12}, "mean_difference": -0.133, "mean_absolute_difference_as_percent_of_the_mean_size": 1.7, "mean_absolute_difference_in_changes_between_members_as_percent_of_their_mean_size": null}, "DD-PBE0 against r²SCAN": {"on_each_member's_sign": {"agree": 6, "disagree": 0}, "on_each_pair's_order": {"agree": 3, "disagree": 0, "too_close_to_tell": 12}, "mean_difference": -0.267, "mean_absolute_difference_as_percent_of_the_mean_size": 3.4, "mean_absolute_difference_in_changes_between_members_as_percent_of_their_mean_size": null}, "HISS against r²SCAN": {"on_each_member's_sign": {"agree": 6, "disagree": 0}, "on_each_pair's_order": {"agree": 3, "disagree": 0, "too_close_to_tell": 12}, "mean_difference": -0.5, "mean_absolute_difference_as_percent_of_the_mean_size": 6.4, "mean_absolute_difference_in_changes_between_members_as_percent_of_their_mean_size": null}, "HSE06, relaxed against r²SCAN": {"on_each_member's_sign": {"agree": 6, "disagree": 0}, "on_each_pair's_order": {"agree": 3, "disagree": 0, "too_close_to_tell": 12}, "mean_difference": -0.133, "mean_absolute_difference_as_percent_of_the_mean_size": 1.7, "mean_absolute_difference_in_changes_between_members_as_percent_of_their_mean_size": null}}}, {"quantity": "the mean over sites of the barrier of the lowest hop found at charge 0 (the vacancy moves), in eV", "methods_and_checks": ["Plane-wave PAW DFT, in periodic amorphous cells of about 72 metal atoms that a learned potential quenched and r²SCAN relaxed. r²SCAN found the structures, and the hybrids are single points there. DD-PBE0 has 1/ε∞ of exact exchange, and HISS is a double range-separated hybrid. \"HSE06, relaxed\" is no single point, but has each structure converged again in HSE06. At each charge DFT relaxed starting structures about the site, and for a full shell that stayed there a learned potential proposed more. The lowest form at the site was taken, which needn't be the lowest in the cell. Where hops were searched, it then settled, step by step, into any lower minimum that it reaches with its electrons kept, either over less than 0.2 eV or, if that minimum is no hop away, by a way no higher than its lowest hop. Values are for the settled form unless they say otherwise. A vacancy lies at that O site of the perfect film which is left over when all O are matched to those by the least movement, so it can move while trapped electrons stay on some of the same metals. An ionised one often settles at another site, and its main level then includes that move. Annealing, which wasn't done, would let an ionised one find lower sites and the glass close up further about it, and so raise its levels. A hop moves an O or H by over 1.5 Å to another site, or changes what an H is bonded to. It keeps any trapped electrons at every minimum and saddle on its way, and in r²SCAN has a barrier back of at least 0.15 eV. Its barrier is r²SCAN's highest saddle over the start, with no zero-point energy or correction for images. Where it has several, those within 0.1 eV of that one were tested too, and some lower ones, as where its prefactor is large. Its rate adds the waiting time over any of them that lengthens the wait by a quarter or more in some method. An untested one may still be the slowest. A rate is along that one way, and counts no time in any minimum but the start. A hop's end may fall further. A single hop may be undone, so these aren't the activation energies of diffusion. A hop is a site's lowest of its sort in r²SCAN, even where the defect would sooner ionise. A site has no value where none of that sort was converged, and may have none where its search suggests a lower one, so those that have one needn't be typical. Nor has it one in a method in which the hop is shallow, with a filled level at its start or a counted saddle over the conduction edge or within 0.3 eV of it. Two sites of a cell that give the same values, as where they lead to one form, count once. The methods share their sites, so they can agree on a difference that is only the sites' scatter, and the margin is only about one standard error of a difference. Against the RPA at the same structures, 36 barriers of defects with H were on average 12% lower in r²SCAN, and 7 to 8% in HSE06 and DD-PBE0, while HISS's scattered by 12%. For 24 of bare vacancies, the root mean square difference was 5% in HSE06 and DD-PBE0, 10% in r²SCAN and 14% in HISS. Converged again in cells eight times as large, in r²SCAN at the lower cutoff, 61 barriers moved by 0.10 eV (root mean square; 12% of their mean), and most where the defect rearranges the film widely. Nine more had saddles whose filled level lay over r²SCAN's conduction edge or within 0.3 eV of it, and at least four of those ionised. Even with their electrons kept at the defect, the nine fell by 25% on average (17% in HSE06 at those structures), and two by over 75%. We found no measured barrier or rate that is known to be this defect's, so these values are unchecked. Models of films' anneals and transistors' drift that were built on like calculations have missed their tests against measurements."], "members": [{"member": "In:Ga:Zn = 0:1:0, cooled at 10 K/ps", "note": "Over 21 of 32 sites, with a standard error of about 0.15. In r²SCAN the defect would probably ionise first at 15 of them, and the hop is shallow at 11 of them, where a larger cell would probably lower its barrier.", "DD-PBE0": 2.05, "HISS": 2.26, "HSE06, relaxed": 1.9}, {"member": "In:Ga:Zn = 0:5:1, cooled at 10 K/ps", "note": "Over 29 of 32 sites, with a standard error of about 0.10. In r²SCAN the defect would probably ionise first at 25 of them, and the hop is shallow at 19 of them, where a larger cell would probably lower its barrier.", "DD-PBE0": 2.12}, {"member": "In:Ga:Zn = 0:2:1, cooled at 10 K/ps", "note": "Over 23 of 32 sites, with a standard error of about 0.14. In r²SCAN the defect would probably ionise first at 14 of them, and the hop is shallow at 2 of them, where a larger cell would probably lower its barrier.", "HSE06": 1.87, "DD-PBE0": 2.01, "HISS": 2.21, "HSE06, relaxed": 1.87}, {"member": "In:Ga:Zn = 0:1:1, cooled at 10 K/ps", "note": "Over 25 of 32 sites, with a standard error of about 0.12. In r²SCAN the defect would probably ionise first at 19 of them, and the hop is shallow at 6 of them, where a larger cell would probably lower its barrier.", "DD-PBE0": 1.91, "HISS": 2.07, "HSE06, relaxed": 1.8}, {"member": "In:Ga:Zn = 0:1:2, cooled at 30 K/ps", "note": "Over 23 of 28 sites, with a standard error of about 0.13. In r²SCAN the defect would probably ionise first at 18 of them, and the hop is shallow at 11 of them, where a larger cell would probably lower its barrier.", "DD-PBE0": 1.67}, {"member": "In:Ga:Zn = 0:1:5, cooled at 30 K/ps", "note": "Over 18 of 28 sites, with a standard error of about 0.13. In r²SCAN the defect would probably ionise first at 11 of them, and the hop is shallow at 11 of them, where a larger cell would probably lower its barrier.", "DD-PBE0": 1.73, "HISS": 1.93}], "agreement": {"margin": 0.22, "all methods": {"on_each_member's_sign": {"agree": 4, "disagree": 0}, "on_each_pair's_order": {"agree": 2, "disagree": 0, "too_close_to_tell": 4}}, "HISS against DD-PBE0": {"on_each_member's_sign": {"agree": 4, "disagree": 0}, "on_each_pair's_order": {"agree": 2, "disagree": 0, "too_close_to_tell": 4}, "mean_difference": 0.193, "mean_absolute_difference_as_percent_of_the_mean_size": 10.0, "mean_absolute_difference_in_changes_between_members_as_percent_of_their_mean_size": null}, "HSE06, relaxed against DD-PBE0": {"on_each_member's_sign": {"agree": 3, "disagree": 0}, "on_each_pair's_order": {"agree": 0, "disagree": 0, "too_close_to_tell": 3}, "mean_difference": -0.133, "mean_absolute_difference_as_percent_of_the_mean_size": 6.7, "mean_absolute_difference_in_changes_between_members_as_percent_of_their_mean_size": null}}}, {"quantity": "the mean over sites of log10 of the rate per second of the lowest hop found at charge 0 (the vacancy moves), at 400 °C", "methods_and_checks": ["Plane-wave PAW DFT, in periodic amorphous cells of about 72 metal atoms that a learned potential quenched and r²SCAN relaxed. r²SCAN found the structures, and the hybrids are single points there. DD-PBE0 has 1/ε∞ of exact exchange, and HISS is a double range-separated hybrid. \"HSE06, relaxed\" is no single point, but has each structure converged again in HSE06. At each charge DFT relaxed starting structures about the site, and for a full shell that stayed there a learned potential proposed more. The lowest form at the site was taken, which needn't be the lowest in the cell. Where hops were searched, it then settled, step by step, into any lower minimum that it reaches with its electrons kept, either over less than 0.2 eV or, if that minimum is no hop away, by a way no higher than its lowest hop. Values are for the settled form unless they say otherwise. A vacancy lies at that O site of the perfect film which is left over when all O are matched to those by the least movement, so it can move while trapped electrons stay on some of the same metals. An ionised one often settles at another site, and its main level then includes that move. Annealing, which wasn't done, would let an ionised one find lower sites and the glass close up further about it, and so raise its levels. A hop moves an O or H by over 1.5 Å to another site, or changes what an H is bonded to. It keeps any trapped electrons at every minimum and saddle on its way, and in r²SCAN has a barrier back of at least 0.15 eV. Its barrier is r²SCAN's highest saddle over the start, with no zero-point energy or correction for images. Where it has several, those within 0.1 eV of that one were tested too, and some lower ones, as where its prefactor is large. Its rate adds the waiting time over any of them that lengthens the wait by a quarter or more in some method. An untested one may still be the slowest. A rate is along that one way, and counts no time in any minimum but the start. A hop's end may fall further. A single hop may be undone, so these aren't the activation energies of diffusion. A hop is a site's lowest of its sort in r²SCAN, even where the defect would sooner ionise. A site has no value where none of that sort was converged, and may have none where its search suggests a lower one, so those that have one needn't be typical. Nor has it one in a method in which the hop is shallow, with a filled level at its start or a counted saddle over the conduction edge or within 0.3 eV of it. Rates are from harmonic transition-state theory with quantum modes and no thermal expansion, times Skodje and Truhlar's tunnelling factor for a parabolic barrier. A prefactor is one saddle's rate divided by exp(−barrier/kT), so it includes the zero-point energy, which the barrier leaves out. Every method's rate has r²SCAN's prefactor, in which any other mode within 15 cm⁻¹ of zero counts as 15. Two sites of a cell that give the same values, as where they lead to one form, count once. The methods share their sites, so they can agree on a difference that is only the sites' scatter, and the margin is only about one standard error of a difference. Against the RPA at the same structures, 36 barriers of defects with H were on average 12% lower in r²SCAN, and 7 to 8% in HSE06 and DD-PBE0, while HISS's scattered by 12%. For 24 of bare vacancies, the root mean square difference was 5% in HSE06 and DD-PBE0, 10% in r²SCAN and 14% in HISS. Converged again in cells eight times as large, in r²SCAN at the lower cutoff, 61 barriers moved by 0.10 eV (root mean square; 12% of their mean), and most where the defect rearranges the film widely. Nine more had saddles whose filled level lay over r²SCAN's conduction edge or within 0.3 eV of it, and at least four of those ionised. Even with their electrons kept at the defect, the nine fell by 25% on average (17% in HSE06 at those structures), and two by over 75%. We found no measured barrier or rate that is known to be this defect's, so these values are unchecked. Models of films' anneals and transistors' drift that were built on like calculations have missed their tests against measurements."], "members": [{"member": "In:Ga:Zn = 0:1:0, cooled at 10 K/ps", "note": "Over 21 of 32 sites, with a standard error of about 1.03. In r²SCAN the defect would probably ionise first at 15 of them, and the hop is shallow at 11 of them, where a larger cell would probably lower its barrier.", "DD-PBE0": -1.4, "HISS": -3.0, "HSE06, relaxed": -0.3}, {"member": "In:Ga:Zn = 0:5:1, cooled at 10 K/ps", "note": "Over 29 of 32 sites, with a standard error of about 0.69. In r²SCAN the defect would probably ionise first at 25 of them, and the hop is shallow at 19 of them, where a larger cell would probably lower its barrier.", "DD-PBE0": -1.5}, {"member": "In:Ga:Zn = 0:2:1, cooled at 10 K/ps", "note": "Over 23 of 32 sites, with a standard error of about 0.91. In r²SCAN the defect would probably ionise first at 14 of them, and the hop is shallow at 2 of them, where a larger cell would probably lower its barrier.", "HSE06": 0.0, "DD-PBE0": -1.1, "HISS": -2.6, "HSE06, relaxed": 0.0}, {"member": "In:Ga:Zn = 0:1:1, cooled at 10 K/ps", "note": "Over 24 of 32 sites, with a standard error of about 0.78. In r²SCAN the defect would probably ionise first at 19 of them, and the hop is shallow at 6 of them, where a larger cell would probably lower its barrier.", "DD-PBE0": -0.7, "HISS": -2.0, "HSE06, relaxed": 0.1}, {"member": "In:Ga:Zn = 0:1:2, cooled at 30 K/ps", "note": "Over 21 of 28 sites, with a standard error of about 0.92. In r²SCAN the defect would probably ionise first at 16 of them, and the hop is shallow at 10 of them, where a larger cell would probably lower its barrier.", "DD-PBE0": 1.7}, {"member": "In:Ga:Zn = 0:1:5, cooled at 30 K/ps", "note": "Over 18 of 28 sites, with a standard error of about 0.85. In r²SCAN the defect would probably ionise first at 11 of them, and the hop is shallow at 11 of them, where a larger cell would probably lower its barrier.", "DD-PBE0": 0.9, "HISS": -0.6}], "agreement": {"margin": 1.45, "all methods": {"on_each_member's_sign": {"agree": 0, "disagree": 0, "too_close_to_tell": 4}, "on_each_pair's_order": {"agree": 2, "disagree": 0, "too_close_to_tell": 4}}, "HISS against DD-PBE0": {"on_each_member's_sign": {"agree": 0, "disagree": 0, "too_close_to_tell": 4}, "on_each_pair's_order": {"agree": 2, "disagree": 0, "too_close_to_tell": 4}, "mean_difference": -1.48, "mean_absolute_difference_as_percent_of_the_mean_size": null, "mean_absolute_difference_in_changes_between_members_as_percent_of_their_mean_size": null}, "HSE06, relaxed against DD-PBE0": {"on_each_member's_sign": {"agree": 0, "disagree": 0, "too_close_to_tell": 3}, "on_each_pair's_order": {"agree": 0, "disagree": 0, "too_close_to_tell": 3}, "mean_difference": 1.0, "mean_absolute_difference_as_percent_of_the_mean_size": null, "mean_absolute_difference_in_changes_between_members_as_percent_of_their_mean_size": null}}}]}